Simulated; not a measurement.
{"formula": "TlCu2TcCl8", "space_group": "P-1", "property": "orbital make-up of the electronic states", "method": {"name": "r²SCAN+U+rVV10 (U = 3 eV on Cu), with Löwdin's projections of the states", "program": "our DFT code", "known_error": "In our tests on eleven compounds of Cr to Ni, VASP's U, which acts on other orbitals than our DFT code's, gave the d states 1 to 9 points more of the valence edge, in one made the lowest empty state another band's, and moved the d states' centre up by up to 0.4 eV and the anion's p down by up to 0.6 in the five where those were compared, while another choice of orbitals often changes a share by 10 to 60% of itself."}, "notes": ["Our DFT code projects the states on free atoms' orbitals, made orthogonal by Löwdin's method, and our own script averages over energy, so counts and shares are approximate.", "A shell's centre is the mean energy of the middle 80% of its filled states, over all its element's atoms, and its marks are the means around their 10% and 90% points. Its count includes its share of the bonds, so a formally empty shell has one too.", "Energies are from the valence-band top, and states are counted down to −12 eV, or −17 for Tl 6s, Tl 6p and Cl 3p. A shell may have gaps between its marks, so its centre is a mean and needn't be a level. Weight in a distant band can pull a mark far out, and the centre too.", "The U lowers the filled states of the shell that it acts on and raises the empty ones, so these figures depend on its size.", "The shares of the highest filled and the lowest empty state are means over any states that are degenerate with them. Those within 0.3 eV can differ, since a flatter band nearby can outweigh that state.", "The rest of the states lies in shells that aren't named, such as most elements' outer s, or in no orbital, as between the atoms. Most metals' empty p shells aren't projected on, so their neighbours' counts and shares take in part of that weight.", "These states are calculated without spin–orbit coupling, which would split Tl 6p.", "The remaining notes are on the crystal's structure and ground state.", "r²SCAN+U+rVV10 can choose the wrong magnetic order, or give one to a crystal that really has none."], "caution": "The crystal's structure or ground state is in some doubt; see the notes after the results.", "structure": {"cell": {"a": 5.979, "b": 6.424, "c": 8.056, "alpha": 73.83, "beta": 80.51, "gamma": 84.54}, "sites": [["Tl", "1a", 0, 0, 0], ["Cu", "2i", 0.481, 0.5204, 0.8114], ["Tc", "1g", 0, 0.5, 0.5], ["Cl", "2i", 0.0821, 0.5224, 0.7746], ["Cl", "2i", 0.165, 0.8299, 0.3639], ["Cl", "2i", 0.3515, 0.304, 0.4574], ["Cl", "2i", 0.5166, 0.7692, 0.9605]], "relaxed_in": "r²SCAN+U+rVV10 (U = 3 eV on Cu)", "starting_structure": "a calculated one from the Alexandria database"}, "values": {"filled_shells": {"Tl 6s": {"electrons_per_atom": 2.0, "centre_eV": -3.58, "lower_mark_eV": -5.4, "upper_mark_eV": -1.0}, "Tl 6p": {"electrons_per_atom": 0.7, "centre_eV": null, "lower_mark_eV": null, "upper_mark_eV": -1.4}, "Cu 3d": {"electrons_per_atom": 9.6, "centre_eV": -2.65, "lower_mark_eV": -4.4, "upper_mark_eV": -1.1}, "Tc 4d": {"electrons_per_atom": 5.1, "centre_eV": -3.36, "lower_mark_eV": -5.2, "upper_mark_eV": -0.6}, "Cl 3p": {"electrons_per_atom": 5.4, "centre_eV": -2.99, "lower_mark_eV": -5.0, "upper_mark_eV": -1.1}}, "shares_within_0.3_eV_of_the_valence_band_top_percent": {"Cu 3d": 55, "Cl 3p": 37, "Tc 4d": 4, "the rest": 3}, "shares_within_0.3_eV_of_the_conduction_band_bottom_percent": {"Cu 3d": 55, "Cl 3p": 39, "Tc 4d": 2, "the rest": 3}, "shares_of_the_highest_filled_state_percent": {"Cu 3d": 48, "Cl 3p": 39, "Tc 4d": 10, "the rest": 3}, "shares_of_the_lowest_empty_state_percent": {"Cu 3d": 57, "Cl 3p": 38, "Tl 6s": 1, "the rest": 4}}, "ground_state": {"method": "r²SCAN+U+rVV10", "program": "our DFT code", "energy_above_hull_meV_per_atom": 52, "magnetic_order": "antiferromagnetic"}, "notes_on_the_results": {"notes": ["Part of Tl 6p lies far down, among the s bands, which pull its lower mark down to −15.5 eV, and can pull its centre too, which comes out at −5.85 eV, so neither is given as a value.", "The remaining notes are on the crystal's structure and ground state.", "The electrons with a U may settle in several states, and this is the lowest that a search found in this cell.", "The crystal has moments on Tc, which has no U, and in our tests on such compounds the gap in r²SCAN+U+rVV10 was typically a third of HSE06's."]}, "run_times": {"this_property": ["Our DFT code, r²SCAN+U+rVV10 single point with density of states (24 atoms, 60 k-points, 400-point k-mesh for the density of states, spin-polarised): 5.3 min on 16 vCPUs (Intel Xeon)."]}}